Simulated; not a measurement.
{"material": "amorphous SiO₂/largely crystalline HfO₂ with an oxide layer of 75% Ge and 25% Pa", "family": "dipole layers between amorphous silica and largely crystalline hafnia", "design": {"dopant": "Pa", "codopant": "Ge", "share": 75}, "added_cations_1e14_per_cm2": {"Ge": 5.44, "Pa": 1.81}, "method": "Learned potentials made this structure. NEP89 quenched the two films, and PET-MAD relaxed them, and then, with every mass set to 25 u, melted the middle of the stack at 5000 K, held it at 3200 K for 4.5 ps, cooled it to 1400 K in 9 ps and then to 100 K, and relaxed it. r²SCAN at 500 eV (PAW, Γ point, dipole correction) then relaxed it for up to 12 steps, towards 0.12 eV/Å. Atoms tagged 0 stayed where the potentials put them, and those tagged 2 moved as one body. The undoped stacks' and crystalline oxides' values were calculated beforehand in the DFT code, with the same PAW files. A threshold shift is the vacuum step of a blank, which is the same stack with a layer of HfO₂, less this stack's.", "check_against_measurements": "This method missed its check: for six elements, differences between mean shifts were 0.32 V off, where 0.25 was allowed and predicting no change gives 0.44. That supports a large change's direction, and not its size. The other quantities are unchecked. No measured shift was compared for Ge. No measured shift was compared for Pa.", "limits": "There is no silicon channel, gate metal or fixed charge, and the layer was put at the interface by hand. The potentials have no explicit long-range electrostatics. PET-MAD's energies favour large dipoles more than r²SCAN's do, so it probably exaggerates differences between layers. The slab's free faces can set its gap. The melt's height is fixed by an assumed volume for each oxide, which the added thickness mostly repeats.", "note": "This is one small glass. Its step scatters from glass to glass by 0.6 to 1.2 V, depending on the layer, so only the mean of many is a prediction. A state's shares are as the DFT code divides it among the atoms, and another division would give other shares.", "zero_of_the_shifts": "The blank only adds HfO₂ to HfO₂, which should shift nothing, yet its vacuum step lies 0.26 ± 0.05 V from that of the stack with no layer, for an unknown cause. So the zero of these shifts is unsure by about that much, and those from the blank were mostly more negative than the measured ones. This layer's mean shift is negative from the blank and positive from the stack with no layer, so the calculation doesn't show which way it moves a threshold.", "threshold_shift_of_all_cells_V": {"mean": -0.126, "standard_error": 0.066, "cells": 125, "mean_from_the_stack_with_no_layer": 0.135}, "r2SCAN": {"vacuum_step_hafnia_less_silica_eV": -0.429, "slab_gap_eV": 3.025, "highest_filled_state_shares": {"O": 0.95, "Si": 0.0, "Hf": 0.04, "Ge": 0.0, "Pa": 0.0}, "lowest_empty_state_shares": {"O": 0.49, "Si": 0.46, "Hf": 0.0, "Ge": 0.01, "Pa": 0.05}, "threshold_shift_V": -1.159, "largest_force_left_eV_per_angstrom": 0.115, "dopants": {"Ge": {"effective_coordination_number": 4.33, "oxygen_bond_angstrom": 1.796, "share_of_its_oxygens_on_Si": 0.26, "share_of_its_oxygens_on_Hf": 0.57}, "Pa": {"effective_coordination_number": 5.27, "oxygen_bond_angstrom": 2.184, "share_of_its_oxygens_on_Si": 0.18, "share_of_its_oxygens_on_Hf": 0.55}}, "Si_O_Si_bridges": 42, "oxygens_on_one_Si": 11, "O_O_bonds": 0}, "structure_from_the_learned_potentials": {"cell_angstrom": [10.5, 10.5, 29.0], "elements": "O Si O O Si O O O O O O O Si Si O O Si Si O O Si O O O O O O Si Si O Si Si O Si Si Si O Si O O O Si Si O O O O O Si Si O O Si Si O O O O O O Si O O O O Si O O O O Si O O O O Hf O O Hf O O O O O O O Hf O O O O O O Hf O O O O Hf O O O Hf Hf O O Hf Hf O O O O O O O O Hf O Hf O Hf Hf O Hf O Hf O Hf O Hf Hf O Hf O O Hf O Hf Hf O O Hf O Hf O O Ge Ge O O O O O O O Pa Pa Ge Ge Ge Ge O O O O O O O O", "tags": "1110101000100111000001001001111110110001010111110001001000010100101100101222221122111122212121221122121111222111111212221222212121112121222112111111111111111111111111111", "positions_angstrom": [[0.951, 5.471, 14.416], [2.03, 8.119, 11.803], [10.417, 2.007, 10.687], [10.174, 3.996, 5.133], [4.999, 0.308, 11.073], [6.128, 1.006, 5.611], [5.564, 1.484, 10.042], [4.032, 7.667, 8.234], [0.287, 7.834, 7.449], [8.171, 8.088, 7.798], [3.873, 0.87, 12.025], [9.475, 1.37, 5.524], [5.433, 10.312, 6.505], [3.556, 4.17, 9.418], [9.693, 8.466, 9.81], [9.048, 10.397, 11.438], [9.619, 8.668, 8.198], [2.504, 10.096, 6.766], [2.319, 4.42, 5.511], [2.261, 8.677, 5.964], [0.765, 8.012, 5.904], [6.733, 6.732, 9.856], [1.303, 0.606, 6.394], [10.314, 9.224, 5.293], [9.317, 7.963, 12.536], [5.412, 8.695, 6.187], [7.575, 3.194, 5.435], [1.612, 5.262, 12.958], [6.492, 9.87, 13.526], [4.84, 4.776, 10.062], [6.12, 5.624, 10.875], [8.892, 1.353, 10.788], [10.354, 4.335, 9.697], [4.936, 7.294, 6.93], [7.219, 3.444, 12.443], [0.706, 3.423, 10.702], [6.409, 2.52, 7.737], [6.594, 1.3, 8.798], [6.242, 6.45, 7.377], [2.321, 3.48, 10.107], [8.523, 5.543, 8.356], [9.8, 8.981, 11.372], [10.264, 0.127, 6.178], [8.116, 1.236, 9.349], [3.157, 4.812, 13.067], [8.88, 6.205, 18.267], [7.318, 4.614, 11.268], [6.216, 10.192, 11.959], [9.132, 2.937, 5.841], [0.816, 5.0, 5.765], [6.099, 10.469, 7.988], [0.812, 4.09, 12.142], [6.217, 2.586, 6.112], [9.75, 4.507, 8.23], [1.478, 6.634, 12.128], [9.269, 3.171, 7.445], [0.504, 5.069, 7.363], [4.152, 6.164, 6.053], [0.719, 6.55, 5.201], [4.531, 9.602, 10.079], [3.755, 4.588, 6.284], [5.405, 6.137, 12.223], [2.544, 9.824, 8.359], [3.454, 4.271, 7.848], [2.604, 7.894, 10.292], [7.463, 6.754, 8.37], [5.275, 5.19, 15.068], [7.904, 2.181, 11.721], [3.888, 0.28, 6.364], [4.923, 3.544, 5.785], [3.435, 8.786, 9.258], [9.679, 10.195, 7.64], [1.46, 4.002, 19.502], [2.711, 2.498, 21.847], [10.485, 2.49, 22.042], [4.115, 7.74, 22.337], [2.743, 0.741, 23.798], [7.995, 0.742, 23.799], [10.202, 4.565, 18.679], [8.818, 6.066, 14.595], [10.479, 5.987, 22.046], [7.989, 4.241, 23.813], [3.429, 7.743, 20.121], [9.213, 0.865, 16.659], [1.593, 0.974, 19.658], [3.355, 5.611, 17.815], [9.362, 4.237, 22.338], [2.739, 4.239, 23.808], [0.304, 0.735, 23.857], [4.119, 9.709, 18.086], [2.702, 5.984, 21.85], [3.52, 7.236, 15.58], [7.952, 5.984, 21.852], [7.494, 6.272, 19.687], [7.962, 2.5, 21.852], [10.486, 9.485, 22.038], [2.059, 1.673, 14.143], [6.712, 8.081, 19.772], [1.453, 2.489, 23.43], [7.992, 7.738, 23.803], [9.188, 7.951, 20.246], [5.55, 7.744, 23.867], [2.157, 5.952, 16.138], [0.11, 0.739, 18.18], [0.314, 4.869, 16.807], [8.733, 4.299, 20.173], [4.115, 4.241, 22.337], [6.704, 2.493, 23.434], [5.231, 9.489, 22.046], [5.815, 2.665, 15.851], [6.844, 0.377, 19.777], [6.712, 2.55, 18.406], [9.235, 0.476, 20.128], [3.92, 4.267, 20.278], [10.366, 3.075, 14.95], [0.3, 7.738, 23.862], [5.42, 0.861, 18.43], [5.555, 0.741, 23.86], [9.367, 7.736, 22.334], [5.548, 4.241, 23.866], [4.405, 8.852, 16.142], [4.121, 0.743, 22.334], [2.74, 7.738, 23.805], [6.699, 5.99, 23.438], [5.236, 2.494, 22.045], [8.091, 2.244, 19.751], [5.228, 5.992, 22.051], [2.775, 9.643, 19.626], [2.709, 9.488, 21.849], [2.73, 5.856, 19.693], [10.288, 7.75, 18.194], [9.746, 2.55, 18.669], [1.452, 9.485, 23.43], [0.996, 9.334, 18.642], [7.961, 9.488, 21.85], [2.826, 2.551, 19.694], [0.298, 4.236, 23.864], [9.372, 0.737, 22.332], [6.702, 9.49, 23.432], [4.079, 0.752, 20.19], [4.112, 2.434, 18.132], [1.448, 5.985, 23.434], [1.358, 1.701, 17.022], [3.15, 0.055, 13.781], [6.988, 8.328, 13.711], [2.964, 8.752, 12.907], [4.861, 4.9, 13.425], [9.729, 4.736, 15.365], [7.97, 3.567, 13.845], [5.61, 3.421, 12.78], [2.706, 3.896, 15.86], [8.65, 9.238, 18.151], [7.508, 0.458, 14.166], [6.15, 5.325, 18.559], [0.858, 9.233, 11.647], [5.225, 4.202, 17.027], [7.96, 2.094, 15.537], [7.575, 9.205, 16.697], [7.958, 9.387, 19.952], [1.552, 2.597, 15.517], [8.576, 7.727, 14.142], [8.91, 8.7, 15.603], [6.29, 8.065, 16.581], [0.874, 7.379, 16.656], [5.085, 9.932, 14.375], [6.544, 0.162, 16.86], [0.813, 6.367, 19.257], [8.385, 4.021, 16.428], [2.906, 10.007, 15.638]]}, "structure_after_r2SCAN": {"cell_angstrom": [10.5, 10.5, 29.0], "elements": "O Si O O Si O O O O O O O Si Si O O Si Si O O Si O O O O O O Si Si O Si Si O Si Si Si O Si O O O Si Si O O O O O Si Si O O Si Si O O O O O O Si O O O O Si O O O O Si O O O O Hf O O Hf O O O O O O O Hf O O O O O O Hf O O O O Hf O O O Hf Hf O O Hf Hf O O O O O O O O Hf O Hf O Hf Hf O Hf O Hf O Hf O Hf Hf O Hf O O Hf O Hf Hf O O Hf O Hf O O Ge Ge O O O O O O O Pa Pa Ge Ge Ge Ge O O O O O O O O", "tags": "1110101000100111000001001001111110110001010111110001001000010100101100101222221122111122212121221122121111222111111212221222212121112121222112111111111111111111111111111", "positions_angstrom": [[0.928, 5.566, 14.322], [1.998, 8.14, 11.767], [10.41, 1.994, 10.667], [10.174, 3.996, 5.133], [4.974, 0.338, 11.028], [6.128, 1.006, 5.611], [5.535, 1.515, 10.004], [4.032, 7.667, 8.234], [0.287, 7.834, 7.449], [8.171, 8.088, 7.798], [3.82, 0.891, 11.948], [9.475, 1.37, 5.524], [5.433, 10.312, 6.505], [3.548, 4.174, 9.42], [9.696, 8.477, 9.8], [9.028, 10.415, 11.425], [9.619, 8.668, 8.198], [2.504, 10.096, 6.766], [2.319, 4.42, 5.511], [2.261, 8.677, 5.964], [0.765, 8.012, 5.904], [6.728, 6.781, 9.845], [1.303, 0.606, 6.394], [10.314, 9.224, 5.293], [9.322, 7.987, 12.496], [5.412, 8.695, 6.187], [7.575, 3.194, 5.435], [1.58, 5.305, 12.876], [6.476, 9.932, 13.461], [4.81, 4.841, 10.048], [6.099, 5.677, 10.854], [8.879, 1.364, 10.765], [10.335, 4.322, 9.696], [4.936, 7.294, 6.93], [7.193, 3.482, 12.374], [0.696, 3.41, 10.69], [6.409, 2.52, 7.737], [6.594, 1.3, 8.798], [6.242, 6.45, 7.377], [2.302, 3.477, 10.082], [8.523, 5.543, 8.356], [9.799, 9.012, 11.348], [10.264, 0.127, 6.178], [8.118, 1.218, 9.322], [3.135, 4.881, 12.947], [8.91, 6.34, 18.149], [7.29, 4.648, 11.209], [6.209, 10.252, 11.896], [9.132, 2.937, 5.841], [0.816, 5.0, 5.765], [6.099, 10.469, 7.988], [0.786, 4.1, 12.115], [6.217, 2.586, 6.112], [9.75, 4.507, 8.23], [1.409, 6.657, 12.022], [9.269, 3.171, 7.445], [0.504, 5.069, 7.363], [4.152, 6.164, 6.053], [0.719, 6.55, 5.201], [4.545, 9.614, 10.046], [3.755, 4.588, 6.284], [5.406, 6.192, 12.209], [2.544, 9.824, 8.359], [3.454, 4.271, 7.848], [2.601, 7.918, 10.275], [7.463, 6.754, 8.37], [5.206, 5.226, 15.021], [7.862, 2.22, 11.634], [3.888, 0.28, 6.364], [4.923, 3.544, 5.785], [3.442, 8.792, 9.249], [9.679, 10.195, 7.64], [1.465, 4.135, 19.415], [2.725, 2.641, 21.719], [10.499, 2.633, 21.914], [4.129, 7.883, 22.209], [2.757, 0.884, 23.67], [8.009, 0.885, 23.671], [10.215, 4.692, 18.576], [8.78, 6.122, 14.531], [10.493, 6.13, 21.918], [8.003, 4.384, 23.685], [3.444, 7.876, 19.979], [9.255, 0.948, 16.529], [1.606, 1.101, 19.552], [3.365, 5.662, 17.687], [9.376, 4.38, 22.21], [2.753, 4.382, 23.68], [0.318, 0.878, 23.729], [4.156, 9.845, 17.967], [2.716, 6.127, 21.722], [3.536, 7.331, 15.499], [7.966, 6.128, 21.724], [7.523, 6.405, 19.566], [7.976, 2.644, 21.724], [10.5, 9.628, 21.91], [1.991, 1.718, 14.039], [6.748, 8.218, 19.654], [1.467, 2.632, 23.302], [8.006, 7.881, 23.675], [9.228, 8.092, 20.124], [5.564, 7.888, 23.739], [2.159, 6.042, 16.012], [0.119, 0.86, 18.075], [0.314, 4.974, 16.709], [8.736, 4.44, 20.046], [4.129, 4.384, 22.209], [6.718, 2.636, 23.306], [5.246, 9.632, 21.918], [5.867, 2.746, 15.854], [6.868, 0.508, 19.63], [6.648, 2.739, 18.37], [9.248, 0.62, 20.005], [3.945, 4.394, 20.141], [10.347, 3.162, 14.862], [0.314, 7.881, 23.734], [5.428, 0.999, 18.306], [5.569, 0.884, 23.732], [9.381, 7.879, 22.206], [5.562, 4.384, 23.738], [4.404, 8.946, 16.05], [4.135, 0.886, 22.206], [2.754, 7.881, 23.677], [6.713, 6.133, 23.31], [5.25, 2.636, 21.917], [8.089, 2.386, 19.633], [5.242, 6.136, 21.923], [2.798, 9.778, 19.499], [2.724, 9.631, 21.721], [2.75, 5.985, 19.57], [10.326, 7.876, 18.058], [9.736, 2.676, 18.542], [1.466, 9.628, 23.302], [1.042, 9.458, 18.501], [7.976, 9.631, 21.722], [2.824, 2.682, 19.577], [0.312, 4.38, 23.736], [9.386, 0.88, 22.204], [6.716, 9.633, 23.304], [4.104, 0.9, 20.056], [4.083, 2.556, 17.992], [1.462, 6.128, 23.306], [1.374, 1.825, 16.931], [3.082, 0.093, 13.702], [6.978, 8.389, 13.625], [2.931, 8.746, 12.89], [4.825, 4.938, 13.373], [9.701, 4.803, 15.3], [7.969, 3.597, 13.756], [5.578, 3.462, 12.71], [2.691, 3.982, 15.711], [8.694, 9.369, 18.045], [7.489, 0.519, 14.1], [6.174, 5.478, 18.459], [0.857, 9.29, 11.606], [5.2, 4.295, 17.009], [7.943, 2.156, 15.47], [7.622, 9.355, 16.597], [7.987, 9.519, 19.833], [1.535, 2.687, 15.405], [8.557, 7.784, 14.082], [8.93, 8.779, 15.508], [6.316, 8.245, 16.483], [0.89, 7.477, 16.514], [5.054, 10.002, 14.278], [6.637, 0.34, 16.764], [0.844, 6.5, 19.126], [8.378, 4.08, 16.346], [2.902, 10.107, 15.573]]}, "run_times": ["melt and quench of 2 cells with the learned potential PET-MAD, 64 runs (169 atoms): 3,075 to 6,263 s each on 4 vCPUs (AMD EPYC, Intel Xeon).", "r²SCAN relaxation, 128 runs (169 atoms): 196 to 2,552 s each on 16 vCPUs (AMD EPYC, Intel Xeon).", "HSE06 single point, 4 runs (169 atoms): 433 to 587 s each on 16 vCPUs (AMD EPYC)."]}